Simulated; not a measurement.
{"formula": "BaTm2NiO5", "space_group": "Pnma", "property": "electric field gradients and quadrupole couplings", "method": {"name": "r²SCAN+U (U = 2.4 eV on Ni)", "program": "our DFT code", "known_error": "In our tests on 74 crystals, none a known magnet or with a U, 83 quadrupole couplings lay typically 10% from the measured ones, but small ones can be far off, and in four salts with nearly degenerate d orbitals Fe's Mössbauer splittings were mostly 1.6 to 3 times too large."}, "notes": ["The gradients are for atoms at rest. Vzz is the tensor's principal value of largest size. A coupling is the size of eQVzz/h, for the isotope's tabulated quadrupole moment Q (Stone, IAEA, INDC(NDS)-0833, 2021). A site's number counts its element's sites in the structure's order.", "The gradient at Ni is less sure than the known error says. In our repeats of gradients over 0.3 × 10²¹ V/m² that passed our other checks, our DFT code's and VASP's sizes differed by over a quarter at 17 of 48 sites of Ni and 12 of 44 of Ir, against 4% of all others.", "The gradients are those of the magnetic state, whose order, uneven filling of the orbitals or slight distortion can give a site a gradient or an asymmetry that the structure's symmetry forbids. Where it makes a site's atoms differ, the largest is given. An NQR line leaves out the hyperfine field of that order, which would split it.", "Any hyperfine field from the 4f moments of Tm is left out.", "The remaining notes are on the crystal's structure and ground state.", "Tm is calculated as trivalent, with its 4f electrons held in the core, so their moment and levels are left out. Its PAW file is pslibrary's, regenerated with an added f projector that was set by agreement with VASP.", "Tm's empty 4f level may really lie below the conduction band, and narrow the gap.", "In our tests on oxides of divalent Mn or Ni, the gap in r²SCAN with a U was mostly too narrow, by up to 1.8 eV.", "r²SCAN+U can choose the wrong magnetic order, or give one to a crystal that really has none."], "caution": "Some of these results are doubtful; see the notes after them.", "values": {"sites": {"Ba": {"Vzz_1e21_V_per_m2": 10.5, "asymmetry": 0.18, "isotope": "137Ba", "quadrupole_coupling_size_MHz": 59.8, "highest_NQR_line_MHz": 30.1}, "Tm1": {"Vzz_1e21_V_per_m2": null}, "Tm2": {"Vzz_1e21_V_per_m2": null}, "Ni": {"Vzz_1e21_V_per_m2": 7.18, "asymmetry": 0.0, "isotope": "61Ni", "quadrupole_coupling_size_MHz": 28.1, "highest_NQR_line_MHz": 14.1}, "O1": {"Vzz_1e21_V_per_m2": 4.71, "asymmetry": 0.06, "Vzz_axis": "towards a neighbouring Ni", "isotope": "17O", "quadrupole_coupling_size_MHz": 2.91, "highest_NQR_line_MHz": 0.873}, "O2": {"Vzz_1e21_V_per_m2": 2.8, "asymmetry": 0.52, "Vzz_axis": "towards a neighbouring Ni", "isotope": "17O", "quadrupole_coupling_size_MHz": 1.74, "highest_NQR_line_MHz": 0.497}, "O3": {"Vzz_1e21_V_per_m2": 2.71, "asymmetry": 0.56, "Vzz_axis": "towards a neighbouring Ni", "isotope": "17O", "quadrupole_coupling_size_MHz": 1.68, "highest_NQR_line_MHz": 0.477}}}, "structure": {"cell": {"a": 12.132, "b": 5.626, "c": 6.92}, "sites": [["Ba", "4c", 0.096, 0.25, 0.078], ["Tm", "4c", 0.208, 0.25, 0.6242], ["Tm", "4c", 0.4259, 0.25, 0.9011], ["Ni", "4c", 0.343, 0.25, 0.3051], ["O", "4c", 0.3955, 0.25, 0.5774], ["O", "8d", 0.0648, 0.5026, 0.6685], ["O", "8d", 0.2251, 0.5004, 0.3658]], "relaxed_in": "r²SCAN+U (U = 2.4 eV on Ni)", "starting_structure": "a measured one from the Crystallography Open Database"}, "ground_state": {"method": "r²SCAN+U", "program": "our DFT code", "energy_above_hull_meV_per_atom": 0, "magnetic_order_without_4f_moments": "antiferromagnetic"}, "notes_on_the_results": {"notes": ["In 10²¹ V/m², Vzz comes out as +6.92 (asymmetry 0.77) at Tm1 and −1.95 (asymmetry 0.70) at Tm2. That isn't given as a value, since the 4f electrons are frozen as a round shell, which leaves out their own gradient.", "By Löwdin's projections, O1's p orbital along the axis of Vzz holds 1.63 electrons, and the two across it 1.71 each on average; O2's p orbital along the axis of Vzz holds 1.66 electrons, and the two across it 1.69 each on average; O3's p orbital along the axis of Vzz holds 1.66 electrons, and the two across it 1.69 each on average. These counts move charge from anions to cations, so they compare only between sites with like neighbours, and to about 0.03 electron. In our tests an imbalance of under 0.2 electron followed the gradient poorly."]}, "run_times": {"this_property": ["Our DFT code, r²SCAN+U single point with electric field gradients (36 atoms, 80 k-points, spin-polarised): 2.4 min on 16 vCPUs (AMD EPYC).", "Our DFT code, r²SCAN+U single point (36 atoms, 80 k-points, spin-polarised): 2.4 min on 16 vCPUs (AMD EPYC).", "Together these used 76 vCPU-minutes."]}}